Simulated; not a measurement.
{"material": "A free film of monoclinic (P2₁/c) ZrO2 with (100) faces, 12 layers of cations thick, at its crystal's own lattice, bare", "series": ["A free film of ZrO2 with faces that come from the fluorite cube's {100}, 12 layers of cations thick, at its crystal's own lattice, bare. What changes is the phase and its face.", "A free film of monoclinic (P2₁/c) ZrO2 with (100) faces, at its crystal's own lattice, bare. What changes is the thickness.", "A free film of a compound in the phase monoclinic (P2₁/c) with (100) faces, 12 layers of cations thick, at its crystal's own lattice, bare. What changes is the compound."], "method": "Plane-wave PAW DFT in VASP 6.6.1, with static nuclei and a 600 eV cutoff, on a neutral periodic film of Zr24O48 with 14 Å of vacuum and a dipole correction. It was cut from the crystal's r²SCAN+rVV10 structure (indexed on a cell of 5.130, 5.234 and 5.291 Å at 90.0°, 99.1° and 90.0°), with a face of 5.234 × 5.291 Å at 90.0°. Energies are on a 2×2 k-mesh that is shifted off Γ. Levels are on a 2×2 one with Γ, which can miss a band's edge, and so are HSE06's energies, as differences from r²SCAN+rVV10's. One-shot HSE06 is HSE06's energy and levels on r²SCAN+rVV10's orbitals, without self-consistency. There is no vibrational energy, substrate or electrode. The learned potential PET-MAD, with an electrostatic term of ours, relaxed 154 arrangements of a face on 1 cut between the layers of cations, with the inside held, and then 20 whole films. It also relaxed 4 starts made from the forms that like films take at another thickness or strain, in a smaller cell or in a like compound. With steps from PET-MAD, r²SCAN+rVV10 relaxed 2 structures, and this is the lowest that keeps the phase. The others ended +0.00 eV from it. No larger cell was searched, and no other phase unless this film or a like one fell into it. Every atom was free, with no symmetry. The other functionals' values are single points on that structure and on its crystal's. By our own marks, a film keeps its phase if at most a twentieth of its middle layers' bonds break, as few are new, and as vectors they lie within 0.42 Å of the crystal's on average. A bond that moves by over 1.2 Å counts as broken.", "known_errors": ["r²SCAN+rVV10's bare surface energies, as means over Wulff shapes, against 17 measured on oxides, nearly all by calorimetry on powders: 28% off on average (our mark is 25%), and 7 are too large in size; the changes between them are 79% off (mark 50%), and 37 of 49 go the right way. This missed our marks. The measurements disagree too: monoclinic ZrO2 has 3.45 J/m² by its heat of solution (Radha et al., 2009), and 1.93 by that of adsorbing water (Drazin and Castro, 2015).", "r²SCAN+rVV10's shifts of the outer atoms, against 18 from diffraction on TiO2, Al2O3, MgO and ZnO: 64% off on average (our mark is 40%), and 12 are too large in size; 16 of 18 have the right sign. This missed our marks.", "The crystals' ionisation energies in HSE06, one-shot or self-consistent, against 9 from photoemission on oxides and GaN: 7% off on average (our mark is 10%), and 3 are too large in size; the changes between them are 71% off (mark 50%), and 24 of 27 go the right way. This missed our marks.", "A search with twice the effort, from another seed, found a lower form, by over 0.02 J/m², in 0 of 40 bare films that keep their phase. The largest gain was 0.00 J/m², or 0% of their mean surface energy.", "The records give the forms so found, but a film with no such start may have missed as much.", "In PBEsol, Quantum ESPRESSO's energies for each area differ from VASP's by 1.1% on average, in 82 of our bare films.", "On average over the 319 of our bare ZrO2 films that had both, one-shot HSE06 differs from self-consistent HSE06 by 0.2% in the energy for each area, +0.05 eV (+0.6%) in the ionisation energy and +0.12 eV (+2.4%) in the gap."], "thickness_at_the_crystal's_density_nm": 3.04, "r²SCAN+rVV10_phase": "Of the 68 bonds that its middle has as cut, it has broken 0, and it has made 0 new. As vectors they lie 0.00 Å from the crystal's. The coordination there is 6.7. So it keeps its phase.", "energies": {"about": "The film's energy over that of its crystal, for the area of its two faces, so it's their mean.", "surface_energy_J_per_m2": {"r²SCAN+rVV10": 1.951, "r²SCAN": 1.73, "PBEsol": 1.596, "LDA": 1.817, "one-shot HSE06": 1.626, "spread_as_percent_of_the_main_value": 18}, "the_compound's_usual_phase": "monoclinic (P2₁/c)", "the_film's_energy_over_that_phase's_crystal_meV_per_cation": {"r²SCAN+rVV10": 281.0, "r²SCAN": 249.1, "PBEsol": 229.9, "LDA": 261.6, "one-shot HSE06": 234.1}}, "r²SCAN+rVV10_stress": {"about": "The film's stress beyond its crystal's, as the mean of its two faces. It's positive where a face would shrink, and x is along the cell's first axis.", "surface_stress_N_per_m": {"xx": 0.66, "yy": -0.63, "xy": 0.0}}, "levels_eV": {"the_top's_vacuum_over_the_bottom's": {"r²SCAN+rVV10": -0.02, "r²SCAN": -0.02, "PBEsol": -0.02, "LDA": -0.02}, "about_the_edges": "Against the vacuum beside each face. The film's own edges are its last filled and first empty levels, wherever in the film they lie. The crystal's edges are those of the bulk, placed by the mean potential at the middle layers' cations, so they leave out surface states and confinement.", "the_film's_own_edges": {"r²SCAN+rVV10": {"top": {"ionisation_energy": 7.51, "electron_affinity": 3.61}, "bottom": {"ionisation_energy": 7.53, "electron_affinity": 3.62}, "gap": 3.91}, "one-shot HSE06": {"top": {"ionisation_energy": 8.25, "electron_affinity": 3.17}, "bottom": {"ionisation_energy": 8.26, "electron_affinity": 3.18}, "gap": 5.08}}, "the_crystal's_edges": {"r²SCAN+rVV10": {"top": {"ionisation_energy": 7.76, "electron_affinity": 3.62}, "bottom": {"ionisation_energy": 7.78, "electron_affinity": 3.63}, "gap": 4.14}, "one-shot HSE06": {"top": {"ionisation_energy": 8.49, "electron_affinity": 3.18}, "bottom": {"ionisation_energy": 8.51, "electron_affinity": 3.2}, "gap": 5.32}}}, "r²SCAN+rVV10_structure": {"about": "Coordinations are Hoppe's effective ones, with their weighted bond lengths. An anion's charge is Bader's, with its hydrogens'. A face's anions are those down to 1.2 Å under its outer layer of cations.", "space_group_within_0.05_A": "P2_1/c", "its_cut_leaves_two_like_faces": true, "the_crystal": {"coordination": 6.7, "bond_A": 2.143, "bader_charge_e": 2.67, "anions": ["4 O on 3 cations at 2.10 Å, -1.31 e", "4 O on 4 cations at 2.21 Å, -1.36 e"]}, "layers_of_cations_from_the_top": {"coordination": [5.2, 6.7, 6.7, 6.7, 6.7, 6.7, 6.7, 6.7, 6.7, 6.7, 6.7, 5.2], "bond_A": [2.086, 2.139, 2.144, 2.143, 2.143, 2.143, 2.143, 2.143, 2.143, 2.144, 2.139, 2.086], "bader_charge_e": [2.58, 2.66, 2.67, 2.67, 2.67, 2.67, 2.67, 2.67, 2.67, 2.67, 2.66, 2.58]}, "spacings_between_them_A": [2.214, 2.808, 2.26, 2.802, 2.262, 2.801, 2.262, 2.804, 2.261, 2.809, 2.214], "their_changes_from_the_crystal's_percent": [-2.2, 0.2, -0.1, 0.0, -0.1, 0.0, 0.0, 0.1, -0.1, 0.3, -2.2], "each_face's_anions_and_any_foreign_ones_inside": {"top": ["2 O on 2 cations at 1.98 Å, -1.21 e", "2 O on 4 cations at 2.25 Å, -1.39 e"], "bottom": ["2 O on 2 cations at 1.98 Å, -1.21 e", "2 O on 4 cations at 2.25 Å, -1.39 e"]}, "cell_A": [[5.234, 0.0, 0.0], [0.0, 5.291, 0.0], [0.0, 0.0, 43.6]], "fractional_positions": {"O": "0.8159 0.5975 0.8390; 0.6824 0.0975 0.8390; 0.2609 0.5504 0.7978; 0.2374 0.0504 0.7978; 0.7426 0.5218 0.7823; 0.7556 0.0218 0.7822; 0.1576 0.4413 0.7410; 0.3405 0.9414 0.7410; 0.6551 0.2892 0.7237; 0.8432 0.7894 0.7236; 0.2397 0.2033 0.6803; 0.2581 0.7034 0.6803; 0.7408 0.6791 0.6681; 0.7568 0.1792 0.6681; 0.1558 0.5923 0.6248; 0.3415 0.0923 0.6248; 0.6557 0.4420 0.6076; 0.8415 0.9421 0.6076; 0.2398 0.3549 0.5642; 0.2567 0.8550 0.5642; 0.7398 0.8310 0.5521; 0.7566 0.3310 0.5521; 0.1550 0.7436 0.5087; 0.3411 0.2436 0.5087; 0.6552 0.5938 0.4915; 0.8412 0.0939 0.4914; 0.2396 0.5062 0.4481; 0.2565 0.0062 0.4480; 0.7396 0.9829 0.4360; 0.7564 0.4829 0.4359; 0.1554 0.8964 0.3925; 0.3407 0.3964 0.3925; 0.6557 0.7465 0.3753; 0.8407 0.2466 0.3753; 0.2403 0.6608 0.3319; 0.2560 0.1608 0.3319; 0.7390 0.1372 0.3197; 0.7574 0.6372 0.3197; 0.1543 0.0517 0.2764; 0.3421 0.5517 0.2764; 0.6571 0.8998 0.2591; 0.8395 0.3999 0.2591; 0.2417 0.8202 0.2178; 0.2544 0.3202 0.2178; 0.7361 0.2919 0.2023; 0.7599 0.7920 0.2022; 0.3145 0.7452 0.1610; 0.1813 0.2452 0.1610", "Zr": "0.9295 0.2956 0.8153; 0.5687 0.7955 0.8153; 0.4495 0.2811 0.7646; 0.0487 0.7811 0.7645; 0.9550 0.4476 0.7002; 0.5430 0.9475 0.7001; 0.4565 0.4352 0.6483; 0.0410 0.9352 0.6483; 0.9566 0.5990 0.5841; 0.5400 0.0989 0.5840; 0.4565 0.5870 0.5322; 0.0396 0.0870 0.5322; 0.5395 0.2507 0.4679; 0.9565 0.7507 0.4679; 0.0396 0.2385 0.4161; 0.4563 0.7385 0.4161; 0.5404 0.4048 0.3518; 0.9559 0.9048 0.3517; 0.4543 0.8929 0.2999; 0.0422 0.3929 0.2999; 0.9485 0.0609 0.2355; 0.5478 0.5609 0.2355; 0.0677 0.5470 0.1847; 0.4282 0.0470 0.1847"}}, "run_times": ["a crystal's r²SCAN+rVV10 relaxation in VASP, with steps from PET-MAD (12 atoms): 274 s on 16 vCPUs (AMD EPYC).", "a search of the faces with the learned potential PET-MAD, 2 runs (72 atoms): 192 to 321 s each on 16 vCPUs (AMD EPYC).", "a film's r²SCAN+rVV10 relaxation in VASP, with steps from PET-MAD, 3 runs (72 atoms): 1,059 to 2,151 s each on 32 vCPUs (AMD EPYC).", "relaxations with the learned potential PET-MAD (72 atoms): 35 s on 8 vCPUs (AMD EPYC).", "a film's single points in VASP, in r²SCAN+rVV10, r²SCAN, PBEsol and the LDA, with Bader's charges by critic2 (72 atoms): 1,403 s on 32 vCPUs (AMD EPYC).", "a film's one-shot HSE06 single point in VASP, after one in r²SCAN+rVV10 (72 atoms): 2,067 s on 16 vCPUs (AMD EPYC).", "a crystal's single points in VASP, in r²SCAN+rVV10, r²SCAN, PBEsol and the LDA, with Bader's charges by critic2 (12 atoms): 187 s on 8 vCPUs (AMD EPYC).", "a crystal's one-shot HSE06 single point in VASP, after one in r²SCAN+rVV10, 2 runs (12 atoms): 177 to 197 s each on 8 vCPUs (AMD EPYC).", "a crystal's single points in VASP, in r²SCAN+rVV10, r²SCAN, PBEsol and the LDA, with Bader's charges by critic2 (12 atoms): 179 s on 16 vCPUs (AMD EPYC)."]}